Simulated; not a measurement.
{"formula": "MoCr4Ga", "space_group": "F-43m", "property": "electric field gradients and quadrupole couplings", "method": {"name": "r²SCAN", "program": "dft", "known_error": "In our tests on 74 crystals, 83 quadrupole couplings of various elements lay typically 10% from the measured ones, and within 25% four times in five, though small ones can be far off."}, "notes": ["The gradients are for atoms at rest. Vzz is the tensor's principal value of largest size. A coupling is the size of eQVzz/h, for the isotope's tabulated quadrupole moment Q (Stone, IAEA, INDC(NDS)-0833, 2021).", "The remaining notes are on the crystal's structure and ground state.", "r²SCAN puts the magnetic metals Cr, Fe and Co too low in energy beside many of their compounds, so one that has been made can seem unstable, most of all where that element is among its competing phases."], "structure": {"cell": {"a": 6.716}, "sites": [["Mo", "4a", 0, 0, 0], ["Cr", "16e", 0.6247, 0.6247, 0.6247], ["Ga", "4c", 0.25, 0.25, 0.25]], "relaxed_in": "r²SCAN", "starting_structure": "a calculated one from the Alexandria database"}, "values": {"sites": {"Mo": {"Vzz_1e21_V_per_m2": 0.0}, "Cr": {"Vzz_1e21_V_per_m2": -4.91, "asymmetry": 0.0, "Vzz_axis": "along ⟨111⟩", "isotope": "53Cr", "quadrupole_coupling_size_MHz": 17.8, "highest_NQR_line_MHz": 8.91}, "Ga": {"Vzz_1e21_V_per_m2": 0.0}}}, "ground_state": {"method": "r²SCAN", "program": "dft", "energy_above_hull_meV_per_atom": 293, "magnetic_order": "none"}, "notes_on_the_results": {"notes": ["Among the atoms of Cr, Vzz lies along 4 different directions.", "By Löwdin's projections, Cr's d orbitals hold 5.24 electrons, and dxy + dx²−y² − (dxz + dyz)/2 − dz² is −0.16, with z along the axis of Vzz. These counts move charge from anions to cations, so they compare only between sites with like neighbours, and to about 0.03 electron. A positive imbalance makes Vzz more positive, but uneven p orbitals, which aren't counted, often outweigh it."]}, "run_times": {"this_property": ["r²SCAN single point with electric field gradients, 2 runs (6 atoms): 20 s (14×14×14 k-mesh) and 27 s (17×17×17 k-mesh) on 4 vCPUs (Intel Xeon).", "r²SCAN single point (6 atoms, 11×11×11 k-mesh): 12 s on 4 vCPUs (Intel Xeon).", "Together these used 3.9 vCPU-minutes."]}}